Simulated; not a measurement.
{"formula": "YScO3", "space_group": "P6_3cm", "property": "Bader charges", "method": {"name": "r²SCAN, with Bader's analysis of the density", "program": "our DFT code", "known_error": "In our tests on over 100 crystals, our DFT code's and VASP's mean charges of an element differed by 0.01 e in the median, and by about 0.3 e at most, in perchlorates, where our DFT code's match a calculation with all the electrons."}, "notes": ["A Bader charge is not an oxidation state: in a salt it's usually smaller, and in an alloy it also counts how the atoms share the space.", "Our own script averages the atoms' charges, and gives any maximum of the density on a bond between two like atoms of a non-metal or metalloid to those atoms.", "The remaining notes are on the crystal's structure and ground state.", "The gap in r²SCAN is typically 20 to 30% too narrow, by our tests."], "caution": "The crystal's structure or ground state is in some doubt; see the notes after the results.", "structure": {"cell": {"a": 6.168, "c": 12.178}, "sites": [["Y", "2a", 0, 0, 0], ["Y", "4b", "1/3", "2/3", 0.0382], ["Sc", "6c", 0.3337, 0, 0.2726], ["O", "2a", 0, 0, 0.2979], ["O", "4b", "1/3", "2/3", 0.2532], ["O", "6c", 0.3081, 0, 0.105], ["O", "6c", 0.3588, 0, 0.4392]], "relaxed_in": "r²SCAN", "starting_structure": "a calculated one from the Materials Project"}, "values": {"mean_charges_e": {"Y": 2.24, "Sc": 2.07, "O": -1.44}, "mean_basin_volumes_Å3": {"Y": 12.2, "Sc": 9.2, "O": 15.1}}, "ground_state": {"method": "r²SCAN", "program": "our DFT code", "energy_above_hull_meV_per_atom": 24, "magnetic_order": "none"}, "notes_on_the_results": {"notes": ["The remaining notes are on the crystal's structure and ground state.", "Another structure of this formula, one from the Materials Project in space group Pnma, lies 9 meV per atom below the crystal."]}, "run_times": {"this_property": ["Our DFT code, r²SCAN single point with Bader charges (30 atoms, 108 k-points): 39 s on 4 vCPUs (AMD EPYC)."]}}